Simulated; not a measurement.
{"material": "SnSSe (S–Sn–Se from the bottom) on SnS₂, antiparallel", "series": ["One layer on SnS₂, antiparallel, on a common lattice: the upper layer changes", "SnSSe (S–Sn–Se from the bottom) on one layer, antiparallel, on a common lattice: the lower layer changes"], "method": "Plane-wave PAW DFT in VASP, with static nuclei and a dipole correction, for a free-standing stack. It's relaxed in r²SCAN+rVV10 at 380 eV and 12×12 k-points, and again in each of rev-vdW-DF2, optB86b-vdW and LDA, on that method's own lattice. The layers are strained to one lattice, at which their tensions cancel, so there is no moiré. HSE06-D3(BJ) gives single points on the r²SCAN+rVV10 structures, at 350 eV and 9×9 k-points. Levels are generalised Kohn–Sham ones, on the mesh and the lines of symmetry, or for HSE06 on its mesh and at the main method's edges and valleys. Spin–orbit coupling is left out unless it's named, and starts with spin were tried in r²SCAN+rVV10. Each layer's type of structure is assumed, and it may never have been made in that form. The whole upper layer is shifted along the cell's long diagonal, and at each shift only its mean place in the plane is held. Each stacking keeps its symmetry, which in the hollows is threefold. Barriers and stresses are read from a Fourier series through those energies and slopes. Real bilayers switch by moving their walls, so the barrier gives no coercive field. The FFT grids are set by hand, so that compared runs share them, and VASP warns wherever one is under its accurate size.", "definitions": "In the eclipsed stacking the facing anions lie over each other, and the hollow ones are a third and two thirds of the cell's long diagonal from it. A stacking's letters are its planes' sites from the bottom, with capitals for the anions and a space between layers. Two layers are parallel if the sites run the same way from the first plane of each to its second. The binding energy is against the layers alone on the same lattice, per area of one interface, and a spacing is between the facing planes of atoms. The potential's step is the electrostatic potential in the vacuum above less that below, and so is positive where the dipole points up. An electron's vacuum level is that much higher below than above. The polarisation is the dipole per area, which is ε₀ times the step. The moved electrons are those that cross the middle of a gap as the layers are put together.", "known_errors": ["Against measurements, r²SCAN+rVV10's mean absolute error, as a share of their mean, is 16% for the steps of BN's and four dichalcogenides' parallel stacks of 2 to 6 layers (chiefly Wang et al., arXiv:2108.07659, and Cao et al., arXiv:2407.20303; 14 values, mostly too low; 18% in changes between like cases, with 13 of 16 the right way; mark met); 2.8% for a BN bilayer's steps up to 1.7 GPa (arXiv:2609.30491; 5 values, mostly too high; 13% in changes between like cases, with 10 of 10 the right way; mark met); 6% for the splittings at K between the layers of WSe₂ (2 values; 36% in changes between like cases, with 1 of 1 the right way; mark met); 7% for bilayers' shear modes (10 values, mostly too low; 29% in changes between like cases, with 4 of 4 the right way; mark met); 6% for their breathing modes (7 values, mostly too low; 48% in changes between like cases, with 5 of 5 the right way; mark met); 51% for a shear wall's width in WS₂ (Weston et al., arXiv:1911.12664, who don't define it; 1 value, too high; mark missed); 0.3% for hexagonal layers' lattice constants, against their bulk crystals' (11 values, mostly too high; 2.2% in changes between like cases, with 53 of 53 the right way; mark met); 1.6% for the distances between layers' middles, against their bulk crystals' (13 values, mostly too high; 3.4% in changes between like cases, with 67 of 67 the right way; mark met). The marks are our own, and were set beforehand.", "Barriers and binding energies weren't checked against measurements. In an early sample of these bilayers, the bridge's energy differs from the RPA's by 6% (40 cases, and 30% at worst) in r²SCAN+rVV10, and by 77% (40 cases, mostly above, and 124% at worst) in HSE06-D3(BJ). Neither the RPA nor HSE06-D3(BJ) has its own spacings, on which that energy depends steeply.", "The LDA has no long-range dispersion. Its binding energies in an early sample of bilayers differ from r²SCAN+rVV10's by 34% (144 cases, mostly below, and 50% at worst).", "In an early sample, Quantum ESPRESSO differs from VASP by 7% (47 cases, mostly below, and at worst −9.9 against +1.9 mV) in the step, and 11% (56 cases, mostly below, and 18% at worst) in the bridge's energy. Each such percentage is the sum of the differences' sizes over the sum of the values'. A later case can differ by more than the sample's worst.", "A Janus layer's own step differs between the codes through Quantum ESPRESSO's potentials, which were made for PBE. In one MoSSe layer its step is 11% under VASP's with PseudoDojo's and 5% over with SG15's, while harder potentials move VASP's by under 2%.", "Band edges and gaps weren't checked against measurements. These methods' gaps, HSE06's included, are usually under a free layer's quasiparticle gap."], "layers_from_the_bottom": [{"layer": "SnS₂", "structure": "octahedral (T)", "r²SCAN+rVV10": {"own_lattice_constant_A": 3.655, "strain_percent": 1.07, "size_of_its_own_step_V": 0.0}}, {"layer": "SnSSe (S–Sn–Se from the bottom)", "structure": "octahedral (T)", "r²SCAN+rVV10": {"own_lattice_constant_A": 3.736, "strain_percent": -1.12, "size_of_its_own_step_V": 0.303}}], "symmetry": "The two hollow stackings aren't related by symmetry, so they can differ in energy, and their dipoles needn't be opposite.", "lattice_constant_A": {"r²SCAN+rVV10": 3.694, "rev-vdW-DF2": 3.715, "optB86b-vdW": 3.709, "LDA": 3.656}, "binding_energy_in_the_lower_hollow_meV_per_A2": {"r²SCAN+rVV10": 15.6, "LDA": 11.51}, "stackings": {"first hollow": {"sites": "AbC AcB", "spacing_A": {"r²SCAN+rVV10": 3.045, "rev-vdW-DF2": 2.916, "optB86b-vdW": 2.928, "LDA": 2.746}, "potential's_step_mV": {"r²SCAN+rVV10": 313.4, "rev-vdW-DF2": 355.1, "optB86b-vdW": 355.5, "LDA": 328.8, "HSE06-D3(BJ)": 326.2}, "upward_force_left_on_the_upper_layer_eV_per_A_per_cell": {"HSE06-D3(BJ)": -0.082}, "electrons_moved_up_1e12_per_cm2": {"r²SCAN+rVV10": [-0.34]}, "shear_mode_of_rigid_layers_per_cm": {"r²SCAN+rVV10": 17.9, "rev-vdW-DF2": 19.4, "optB86b-vdW": 19.2, "LDA": 21.9}, "breathing_mode_of_rigid_layers_per_cm": {"r²SCAN+rVV10": 30.2, "rev-vdW-DF2": 30.5, "optB86b-vdW": 30.4, "LDA": 32.6}, "gap_eV": {"r²SCAN+rVV10": 1.143, "rev-vdW-DF2": 0.698, "rev-vdW-DF2 with spin–orbit coupling": 0.562, "optB86b-vdW": 0.713, "LDA": 0.664, "HSE06": 1.567}, "valence_and_conduction_edges_against_the_vacuum_above_eV": {"r²SCAN+rVV10": [-6.234, -5.092], "rev-vdW-DF2": [-6.048, -5.35], "rev-vdW-DF2 with spin–orbit coupling": [-5.901, -5.339], "optB86b-vdW": [-5.995, -5.282], "LDA": [-6.009, -5.345], "HSE06": [-6.45, -4.883]}, "their_places": {"r²SCAN+rVV10": ["Γ, with 0% and 100% on the layers from the bottom", "M, with 26% and 74% on the layers from the bottom"], "rev-vdW-DF2 with spin–orbit coupling": ["Γ, with 0% and 100% on the layers from the bottom", "M, with 27% and 73% on the layers from the bottom"], "HSE06": ["Γ, with 0% and 100% on the layers from the bottom", "M, with 23% and 77% on the layers from the bottom"]}}, "second hollow": {"sites": "AbC BaC", "energy_over_the_first_hollow_meV_per_cell": {"r²SCAN+rVV10": -3.09, "optB86b-vdW": -4.48, "LDA": -6.83, "HSE06-D3(BJ)": -4.15}, "spacing_A": {"r²SCAN+rVV10": 3.027, "rev-vdW-DF2": 2.891, "optB86b-vdW": 2.905, "LDA": 2.719}, "potential's_step_mV": {"r²SCAN+rVV10": 289.6, "rev-vdW-DF2": 301.2, "optB86b-vdW": 305.6, "LDA": 255.2, "HSE06-D3(BJ)": 308.8}, "upward_force_left_on_the_upper_layer_eV_per_A_per_cell": {"HSE06-D3(BJ)": -0.082}, "electrons_moved_up_1e12_per_cm2": {"r²SCAN+rVV10": [0.53]}, "shear_mode_of_rigid_layers_per_cm": {"r²SCAN+rVV10": 18.7, "rev-vdW-DF2": 20.4, "optB86b-vdW": 20.1, "LDA": 23.2}, "breathing_mode_of_rigid_layers_per_cm": {"r²SCAN+rVV10": 30.6, "rev-vdW-DF2": 31.2, "optB86b-vdW": 30.9, "LDA": 33.8}, "gap_eV": {"r²SCAN+rVV10": 1.197, "rev-vdW-DF2": 0.755, "rev-vdW-DF2 with spin–orbit coupling": 0.618, "optB86b-vdW": 0.769, "LDA": 0.726, "HSE06": 1.622}, "valence_and_conduction_edges_against_the_vacuum_above_eV": {"r²SCAN+rVV10": [-6.231, -5.034], "rev-vdW-DF2": [-6.043, -5.288], "rev-vdW-DF2 with spin–orbit coupling": [-5.896, -5.277], "optB86b-vdW": [-5.99, -5.22], "LDA": [-6.001, -5.275], "HSE06": [-6.447, -4.825]}, "their_places": {"r²SCAN+rVV10": ["Γ, with 0% and 100% on the layers from the bottom", "M, with 41% and 59% on the layers from the bottom"], "rev-vdW-DF2 with spin–orbit coupling": ["Γ, with 0% and 100% on the layers from the bottom", "M, with 53% and 47% on the layers from the bottom"], "HSE06": ["Γ, with 0% and 100% on the layers from the bottom", "M, with 28% and 72% on the layers from the bottom"]}}, "bridge": {"sites": "midway between the hollows", "energy_over_the_first_hollow_meV_per_cell": {"r²SCAN+rVV10": 16.02, "LDA": 20.65, "HSE06-D3(BJ)": 24.86}, "spacing_A": {"r²SCAN+rVV10": 3.183, "LDA": 2.91}, "potential's_step_mV": {"r²SCAN+rVV10": 301.0, "LDA": 289.7, "HSE06-D3(BJ)": 317.2}, "upward_force_left_on_the_upper_layer_eV_per_A_per_cell": {"HSE06-D3(BJ)": -0.079}}, "eclipsed": {"sites": "AbC CbA", "energy_over_the_first_hollow_meV_per_cell": {"r²SCAN+rVV10": 76.15, "optB86b-vdW": 86.05, "LDA": 81.89, "HSE06-D3(BJ)": 115.15}, "spacing_A": {"r²SCAN+rVV10": 3.782, "rev-vdW-DF2": 3.707, "optB86b-vdW": 3.696, "LDA": 3.659}, "potential's_step_mV": {"r²SCAN+rVV10": 300.2, "rev-vdW-DF2": 323.7, "optB86b-vdW": 325.4, "LDA": 287.9, "HSE06-D3(BJ)": 317.4}, "upward_force_left_on_the_upper_layer_eV_per_A_per_cell": {"HSE06-D3(BJ)": -0.062}}}, "sliding_between_the_hollows": {"change_in_the_step_from_the_first_to_the_second_mV": {"r²SCAN+rVV10": -23.8, "rev-vdW-DF2": -53.9, "optB86b-vdW": -49.9, "LDA": -73.6, "HSE06-D3(BJ)": -17.4}, "half_the_change_in_polarisation_pC_per_m": {"r²SCAN+rVV10": 0.105, "rev-vdW-DF2": 0.239, "optB86b-vdW": 0.221, "LDA": 0.326, "HSE06-D3(BJ)": 0.077}, "methods_agree_on_that_change's_sign": "yes", "methods_agree_on_the_lower_hollow": "yes", "barrier_from_the_lower_hollow_meV_per_cell": {"r²SCAN+rVV10": 19.15, "LDA": 27.61}, "barrier_from_the_lower_hollow_meV_per_A2": {"r²SCAN+rVV10": 1.62, "LDA": 2.385}, "barrier_from_the_higher_hollow_meV_per_cell": {"r²SCAN+rVV10": 16.05, "LDA": 20.78}, "largest_shear_stress_out_of_the_lower_hollow_MPa": {"r²SCAN+rVV10": 375.0, "optB86b-vdW": 434.0, "LDA": 551.0}}, "r²SCAN+rVV10_along_the_long_diagonal": {"shift_from_the_eclipsed_stacking_A": [0.0, 1.066, 2.133, 2.666, 3.199, 3.733, 4.266, 5.332], "energy_meV_per_cell": [76.15, 49.7, 0.0, 9.54, 16.02, 7.51, -3.09, 49.22], "spacing_A": [3.782, 3.488, 3.045, 3.12, 3.183, 3.108, 3.027, 3.478], "potential's_step_mV": [300.2, 302.2, 313.4, 308.7, 301.0, 293.9, 289.6, 299.3]}, "r²SCAN+rVV10_structure_in_the_second_hollow": {"cell_A": [[3.1994, -1.8472, 0.0], [3.1994, 1.8472, 0.0], [0.0, 0.0, 24.0]], "fractional_positions": {"S": "0.0000 0.0000 0.3123; 0.6667 0.6667 0.4335; 0.3333 0.3333 0.5596", "Sn": "0.3333 0.3333 0.3729; 0.0000 0.0000 0.6205", "Se": "0.6667 0.6667 0.6877"}}, "run_times": ["r²SCAN+rVV10 relaxation in VASP, 15 runs (3 to 6 atoms): 54 to 524 s each on 8 vCPUs (AMD EPYC, Intel Xeon).", "r²SCAN+rVV10 relaxation in VASP, 6 runs (6 atoms): 442 to 843 s each on 16 vCPUs (AMD EPYC).", "r²SCAN+rVV10 single point and bands in VASP, 2 runs (6 atoms): 214 to 289 s each on 16 vCPUs (Intel Xeon).", "r²SCAN+rVV10 single points in VASP, 2 runs (6 atoms): 422 to 516 s each on 8 vCPUs (AMD EPYC, Intel Xeon).", "rev-vdW-DF2 relaxation in VASP, 18 runs (3 to 6 atoms): 32 to 307 s each on 8 vCPUs (AMD EPYC, Intel Xeon).", "rev-vdW-DF2 single point and bands in VASP, 2 runs (6 atoms): 100 to 128 s each on 8 vCPUs (AMD EPYC, Intel Xeon).", "rev-vdW-DF2 single point and bands with spin–orbit coupling in VASP, 2 runs (6 atoms): 301 to 421 s each on 16 vCPUs (Intel Xeon).", "rev-vdW-DF2 single points in VASP, 2 runs (6 atoms): 249 to 258 s each on 8 vCPUs (AMD EPYC).", "optB86b-vdW relaxation in VASP, 18 runs (3 to 6 atoms): 30 to 343 s each on 8 vCPUs (AMD EPYC, Intel Xeon).", "optB86b-vdW single point and bands in VASP, 2 runs (6 atoms): 109 to 129 s each on 8 vCPUs (AMD EPYC).", "optB86b-vdW single points in VASP, 2 runs (6 atoms): 158 to 235 s each on 8 vCPUs (AMD EPYC).", "LDA relaxation in VASP, 18 runs (3 to 6 atoms): 16 to 288 s each on 8 vCPUs (AMD EPYC, Intel Xeon).", "LDA single point and bands in VASP, 2 runs (6 atoms): 118 to 143 s each on 8 vCPUs (AMD EPYC, Intel Xeon).", "LDA single points in VASP, 2 runs (6 atoms): 174 to 299 s each on 8 vCPUs (AMD EPYC).", "HSE06-D3(BJ) single point in VASP, 4 runs (6 atoms): 917 to 1,286 s each on 32 vCPUs (AMD EPYC, Intel Xeon).", "r²SCAN+rVV10 single points with spin in VASP, 2 runs (6 atoms): 349 to 431 s each on 8 vCPUs (AMD EPYC, Intel Xeon).", "r²SCAN+rVV10 single points of the layers, together and alone, in VASP, 2 runs (6 atoms): 157 to 207 s each on 8 vCPUs (AMD EPYC)."]}